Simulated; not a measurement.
{"formula": "CdSnSbP", "space_group": "Cc", "property": "point defect", "of": {"defect": "Sn on Cd's site"}, "method": {"name": "HSE06 supercell at one k-point, with the atoms held where r²SCAN+rVV10 left them after a search in PBEsol, and corrected for its size", "program": "VASP 6.6.1, with our DFT code for the band gap and the permittivities, and pydefect 0.10.1 for the correction", "known_error": "This sort of defect wasn't checked systematically, but donors' levels deeper than 0.1 eV were 0.3 eV from measured ones on average, and anion vacancies' 0.5 eV."}, "notes": ["A shallow level's depth isn't the hybrid's own, since the model takes its mass and permittivity from the study in r²SCAN."], "caution": "Some of these results are doubtful; see the notes after them.", "structure": {"cell": {"a": 8.801, "b": 8.81, "c": 7.432, "beta": 125.24}, "sites": [["Cd", "4a", 0, 0.1485, 0], ["Sn", "4a", 0.0355, 0.3877, 0.5012], ["Sb", "4a", 0.1457, 0.121, 0.7504], ["P", "4a", 0.1446, 0.3806, 0.251]], "relaxed_in": "r²SCAN+rVV10", "starting_structure": "a calculated one from the Open Quantum Materials Database"}, "values": {"host_band_gap_eV": 0.59, "stable_charges": [2, 1, 0], "transition_levels": [{"charges": "+2/+1", "above_valence_band_eV": 0.57, "below_conduction_band_eV": 0.02, "kind": "shallow donor"}, {"charges": "+1/0", "above_valence_band_eV": 0.59, "below_conduction_band_eV": 0.0, "kind": "shallow donor"}]}, "ground_state": {"method": "r²SCAN+rVV10", "program": "our DFT code", "energy_above_hull_meV_per_atom": 20, "magnetic_order": "none"}, "notes_on_the_results": {"notes": ["Charges from +2 to −4 were calculated, in a supercell of 48 atoms whose images lie 11.5 Å apart. There, at one mean-value k-point, away from Γ, VASP relaxed 29 defect structures with PBEsol, and then, with r²SCAN+rVV10, the best at each charge that the defect held. A relaxation stops, often at its first step in the second functional, once it is predicted to gain under 4 meV more in the first or 8 meV in the second, and that gain is counted. One that runs out of steps may have up to 50 meV left. The size correction (after Kumagai and Oba) uses a static permittivity of 13.7 to 14.7 by axis, from our DFT code's perturbation theory with r²SCAN. That functional gives this crystal a direct gap of only 0.31 eV, so the permittivity is a rough one, from a coarse k-mesh that avoids the points of high symmetry.", "VASP then ran HSE06 on three of the defect's structures and on the perfect cell, with the atoms held. Those are the states that were stable in r²SCAN or might become so, and the hybrid hasn't tested any other charge. The valence-band top is the perfect cell's highest level, moved by r²SCAN's step from its k-point to the true top, and the gap of 0.6 eV is HSE06's by our DFT code. These values leave out spin–orbit coupling, which narrows the ground state's gap by 0.07 eV.", "As the Fermi level rises through the gap, the defect's charge goes from +2 to +1, then 0. (+2/+1) is shallow: no deeper state of its electron was found, and a hydrogen-like model with a calculated band mass of 0.066 free-electron masses binds it by roughly 0.018 eV. (+1/0) is shallow: no deeper state of its electron was found, and a hydrogen-like model with a calculated band mass of 0.066 free-electron masses binds it by under 0.01 eV. No negative state was found to be stable in the gap.", "Counting from the valence-band top, the study from r²SCAN+rVV10's energies, in the same gap, has (+2/+1) at 0.56 eV; (+1/0) not settled.", "At a charge of +2, it has 2 P at 2.58 Å and 2 Sb at 2.83 Å, where Cd had 2 P at 2.56 Å and 2 Sb at 2.82 Å.", "At a charge of −2 and −4 at least one starting structure didn't settle, or rearranged the whole cell, and is left out.", "With so narrow a gap in r²SCAN the bands are far from parabolic, so the band mass is rough, and so is a shallow level's depth. Only the nearest neighbours are listed, so longer bonds may be left out.", "The remaining notes are on the crystal's structure and ground state.", "In r²SCAN+rVV10, a gap as narrow as this crystal's is often half the real one, or less."]}, "run_times": {"this_property": ["Our DFT code, r²SCAN single point, 2 runs (8 atoms): 9 s (36 k-points) and 16 s (180 k-points) on 4 vCPUs (Intel Xeon 6975P-C).", "Our DFT code, r²SCAN single point with band energies, 5 runs (8 atoms): from 8 s (100 k-points, bands at 1 k-point) to 52 s (100 k-points, bands at 177 k-points) on 4 vCPUs, summing to 1.8 min.", "Our DFT code, HSE06 single point with band energies (8 atoms, 75 k-points, bands at 4 k-points): 2.3 min on 16 vCPUs (AMD EPYC).", "Our DFT code, r²SCAN DFPT permittivity and Born charges with their ground state (8 atoms, 32 k-points): 2.9 min on 4 vCPUs (AMD EPYC 9R45).", "Our DFT code, r²SCAN DFPT Γ-point phonons with their ground state (8 atoms, 32 k-points): 21 min on 4 vCPUs (AMD EPYC 9R45).", "pydefect, finite-size charge corrections, 32 runs: 2 to 3 s each on 4 vCPUs, summing to 81 s.", "Its runs, timed or not, include those on the perfect crystal, and the semilocal search for the defect's structures."]}}